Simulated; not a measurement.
{"formula": "Sr3ZnPdO6", "space_group": "R-3c", "property": "point defect", "of": {"defect": "La on Sr's site"}, "method": {"name": "r²SCAN supercell at one k-point, searched from several starting structures in PBEsol, corrected for its size, and set against HSE06's band edges", "program": "VASP 6.6.1, with our DFT code for the band edges and the permittivity, and pydefect 0.10.1 for the correction"}, "notes": ["Charges from +1 to −3 were calculated, in a supercell of 66 atoms whose images lie 9.6 Å apart. There, at one mean-value k-point, away from Γ, VASP relaxed 24 defect structures with PBEsol, and then, with r²SCAN, the best at each charge that the defect held. A relaxation stops, often at its first step in the second functional, once it is predicted to gain under 4 meV more in the first or 8 meV in the second, and that gain is counted. One that runs out of steps may have up to 50 meV left. The size correction (after Kumagai and Oba) uses a static permittivity of 13.1 to 14.1 by axis.", "The remaining notes are on the crystal's structure and ground state.", "The gap of an oxide of Zn, Cd, In or tetravalent Sn in r²SCAN is often half the real one."], "caution": "Some of these results are doubtful; see the notes after them.", "values": {"stable_charges": null, "transition_levels": null, "formation_energy_with_fermi_level_at_valence_band_top_eV": null, "formation_energy_with_fermi_level_in_mid_gap_eV": null}, "structure": {"cell": {"a": 9.607, "c": 11.12}, "sites": [["Sr", "18e", 0.3658, 0, 0.25], ["Zn", "6a", 0, 0, 0.25], ["Pd", "6b", 0, 0, 0], ["O", "36f", 0.0211, 0.1731, 0.3871]], "relaxed_in": "r²SCAN", "starting_structure": "a guess, made by putting other elements into another crystal's structure, and relaxing or resizing it with learned potentials"}, "ground_state": {"method": "r²SCAN", "program": "our DFT code", "energy_above_hull_meV_per_atom": 0, "magnetic_order": "none"}, "notes_on_the_results": {"notes": ["The band edges are HSE06's, by our DFT code, 3.8 eV apart. Aligned by the mean electrostatic potential, HSE06's valence-band top lies 0.95 eV below r²SCAN's, and its conduction-band bottom 0.44 eV above r²SCAN's, whose gap is 2.43 eV with the supercell's settings. Unless it is said below, a deep level stays put while those edges move, so its depth changes by that edge's shift.", "The defect's levels aren't settled, since at a charge of 0, −1 and −2 a run didn't finish or didn't settle.", "The study goes on without counting those runs of the defect, so none of the numbers below is settled. As the Fermi level rises through the gap, the defect's charge goes from +1 to 0, then −2, then −3. (+1/0) lies 2.51 eV above the valence-band top and 1.32 eV below the conduction-band bottom: its electron traps itself on a single Pd (one with 6 O neighbours). That comes from the closed shell's own orbital, counted from the band edge, which avoids the self-interaction that spreads such a carrier. This level moves with that edge, so HSE06's shift is no part of its depth. (0/−2) isn't settled: it comes out 3.23 eV above the valence-band top and 0.59 eV below the conduction-band bottom, but would move towards the trapped electron's level by as much as that one is too deep, divided by its change of charge. The crossing (+1/−2) doesn't depend on that, and lies 2.99 eV above the valence-band top. (−2/−3) lies 3.73 eV above the valence-band top and 0.09 eV below the conduction-band bottom. A missing state could only deepen the donor level.", "At a charge of +1, it has 8 O at 2.40 to 2.68 Å, where Sr had 8 O at 2.48 to 2.71 Å. At a charge of −2, with one unpaired electron and 57% of the atoms' spin on three Pd, it has 8 O at 2.30 to 2.68 Å, where Sr had 8 O at 2.48 to 2.71 Å. At a charge of −3, it has 8 O at 2.18 to 2.76 Å, where Sr had 8 O at 2.48 to 2.71 Å. At a charge of 0 the defect has the trapped electron. 48% of its orbital is on one Pd, with 33% in all on two O nearby. The Pd's 6 bonds to O, of 2.01 Å, lengthen by between 0.02 and 0.20 Å.", "Formation energy, not settled: 0.31 eV with the Fermi level in mid-gap (−1.61 eV at the valence-band top and −0.37 eV at the conduction-band bottom), under the conditions of growth that favour the defect most, with chemical potentials, counted from the elements at 0 K, of −7.37 eV for La and −4.82 eV for Sr, in equilibrium with solid ZnO from the Materials Project, solid La₂O₃ from the Materials Project, solid La₂Pd₂O₅ from the Materials Project and solid Sr₂PdO₃ from the Materials Project. Where the energy is below zero, the defect would form until it had moved the Fermi level.", "At a charge of 0 the defect can capture a hole from the valence-band top, which frees 2.51 eV. Its luminescence isn't settled, since its levels aren't, so these numbers are only for information. The atoms then move, by 2.3 amu^½ Å in mass-weighted distance, and give 1.06 eV to phonons, so the emission peaks at 1.45 eV. Of that relaxation, 0.29 eV is the correction for the cell's size, mostly for the ions' polarisation beyond it. The motion and its forces are only those within the cell. By the forces that set off that motion, the phonons' mean energy is 55 meV, and so the Huang–Rhys factor is 19. That makes the band 0.57 eV wide at half its height in the cold, and 0.64 eV at 300 K. The two states' parabolas cross 0.49 eV up, which is the classical barrier to capture without light. Any error in HSE06's gap passes into these energies.", "At a charge of 0, −1 and −2 at least one starting structure didn't settle, or rearranged the whole cell, and is left out. Where La has a partly filled d or f shell, its levels are less sure, since r²SCAN misplaces such a shell. The spin isn't settled, since with three unpaired electrons the charge of −2 lies only about 0.01 eV higher than with one. That near the conduction-band bottom, and at so high a charge, (−2/−3) may not lie in the gap at all, given the error of the correction for the cell's size.", "Each charge's spin was chosen at a k-point that splits degenerate levels, and in PBEsol unless another came close there, so a higher one may be the true one. This La has its usual valence at a charge of +1, so at −2 and −3 the last electrons may be trapped on the host's atoms beside it. Only the nearest neighbours are listed, so longer bonds may be left out."], "on_the_method": {"known_error": "Twenty donors' levels were 0.15 eV from measured ones on average, but the seven deeper than 0.1 eV were 0.4 off and the worst 1.4; formation energies were 0.5 eV off for Schottky and Frenkel pairs, nearly all in halides, and a like calculation of neutral oxygen vacancies was 0.8 eV off."}}, "run_times": {"this_property": ["Our DFT code, r²SCAN single point (22 atoms, 32 k-points): 18 s on 4 vCPUs (Intel Xeon).", "Our DFT code, HSE06 single point with band energies (22 atoms, 32 k-points, bands at 1 k-point): 82 s on 16 vCPUs (Intel Xeon).", "Our DFT code, r²SCAN single point with band energies (22 atoms, 80 k-points, bands at 4 k-points): 24 s on 4 vCPUs (Intel Xeon).", "Our DFT code, r²SCAN DFPT Γ-point phonons, permittivity and Born charges with their ground state (22 atoms, 54 k-points, further k-points of its own for the field's response): 45 s on 16 vCPUs (AMD EPYC).", "pydefect, finite-size charge corrections, 28 runs: 2 to 4 s each on 4 vCPUs, summing to 80 s.", "Its runs, timed or not, include those on the perfect crystal, and any on an element, but not those behind its hull of competing phases."]}}